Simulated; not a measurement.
{"formula": "Au2RuBr6", "space_group": "C2/c", "property": "Mössbauer parameters", "of": {"nucleus": "99Ru"}, "method": {"name": "r²SCAN+rVV10", "program": "dft", "known_error": "In our tests its isomer shifts missed 11 measured ones by 0.06 mm/s on average, of a range of 1.9."}, "notes": ["The parameters are for atoms at rest. Velocities are for the γ ray of 89.4 keV. The coupling is eQVzz, for the excited level's tabulated quadrupole moment Q of +231 mb (Stone, IAEA, INDC(NDS)-0833, 2021).", "The hyperfine field rests on the calculated magnetic order, leaves out its orbital and dipolar parts, which can be as large, and isn't given as a value. In our tests on two oxides, with parallel spins, it was 0.9 and 2.9 times the measured one.", "The isomer shift is against Ru metal, from the density at the nucleus by a straight line that is fitted to the measured shifts of 11 sites. Four of those are complex ions, which we calculated in salts of our own choice. We haven't compared this nucleus's calculated couplings with measured ones.", "Spin–orbit coupling is left out, which can move the gradients at and beside Au. In our tests it moved some heavy elements' by next to nothing, and Bi's in Bi₂Se₃ by over half.", "The gradients are those of the magnetic state, whose order, uneven filling of the orbitals or slight distortion can give a site a gradient or an asymmetry that the structure's symmetry forbids.", "The gradient at Ru depends on how its open d shell is filled, which spin–orbit coupling, left out here, can change. In our tests on four salts of Fe with nearly degenerate d orbitals, the splittings were mostly 1.6 to 3 times too large.", "The remaining notes are on the crystal's structure and ground state.", "Without a U, r²SCAN+rVV10 can turn an insulating oxide or halide with moments into a metal.", "The magnetic orders were compared without spin–orbit coupling, which is strong on Ru, and can change which is lowest.", "r²SCAN+rVV10 can give a metal moments that are too large, or that the real one lacks, and can choose the wrong order."], "caution": "The crystal's structure or ground state is in some doubt; see the notes after the results.", "values": {"sites": {"Ru": {"isomer_shift_mm_per_s": -0.51, "quadrupole_coupling_mm_per_s": 0.87, "Vzz_1e21_V_per_m2": 11.3, "asymmetry": 0.31, "Vzz_axis": "at 26° to its shortest bond (to Br)", "contact_hyperfine_field_T": null}}}, "structure": {"cell": {"a": 12.577, "b": 13.032, "c": 6.161, "beta": 91.12}, "sites": [["Au", "8f", 0.1175, 0.0021, 0.3124], ["Ru", "4e", 0, 0.4225, 0.25], ["Br", "8f", 0.1099, 0.4323, 0.591], ["Br", "8f", 0.121, 0.2998, 0.0988], ["Br", "8f", 0.1235, 0.1453, 0.5681]], "relaxed_in": "r²SCAN+rVV10", "starting_structure": "a calculated one from the Alexandria database"}, "ground_state": {"method": "r²SCAN+rVV10", "program": "dft", "energy_above_hull_meV_per_atom": 53, "magnetic_order": "antiferromagnetic", "kind_of_order_is_decided_in_this_method": false}, "notes_on_the_results": {"notes": ["At Ru the calculation gives a contact hyperfine field of size 23.5 T.", "By Löwdin's projections, Ru's d orbitals hold 6.84 electrons, and dxy + dx²−y² − (dxz + dyz)/2 − dz² is +0.37, with z along the axis of Vzz. These counts move charge from anions to cations, so they compare only between sites with like neighbours, and to about 0.03 electron. A positive imbalance makes Vzz more positive, but uneven p orbitals, which aren't counted, often outweigh it.", "The remaining notes are on the crystal's structure and ground state.", "The magnetic order is undecided, since the lowest states are too close to rank with confidence.", "In its magnetic order, a distortion shifts atoms by up to 0.02 Å, which is averaged out in the structure that is given."]}, "run_times": {"this_property": ["r²SCAN+rVV10 single point with electric field gradients, 2 runs (36 atoms, spin-polarised): 3.7 min (60 k-points) and 4.3 min (96 k-points) on 16 vCPUs (Intel Xeon).", "r²SCAN+rVV10 single point (36 atoms, 96 k-points, spin-polarised): 3.4 min on 16 vCPUs (AMD EPYC).", "Together these used 3.1 vCPU-hours."]}}